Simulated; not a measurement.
{"formula": "Ca4Pt7Ge6", "space_group": "Im-3m", "property": "optical response and colour of a metal", "method": {"name": "r²SCAN", "program": "dft", "known_error": "In our tests on 21 metals, its reflectance near 633 nm missed the measured one by 4 percentage points in the median, but by 19 to 28 in copper, TiN and AuAl₂, and in an earlier test by 38 in VN."}, "notes": ["The spectrum is that of independent particles, without local fields or spin–orbit coupling. The free electrons' damping isn't calculated, but taken as 0.1 eV. The transitions between bands are smeared by 0.1 eV, and their lifetimes, which would smooth peaks and dips, are left out.", "A reflectance is a flat surface's at normal incidence, and the colour is that of its mirror reflection in daylight. They and ε are means over polarisations. The film is free-standing and has that mean ε, and the sunlight is AM1.5G. The sphere is far smaller than the wavelength, and a value for a range is a mean over photon energy. The dip is the lowest clear local minimum from 390 to 750 nm, and its place is only rough.", "The lowest plasmon is taken as the first energy at which ε₁ rises through zero with an ε₂ under 2, or under 5 if that zero is sharp. The strongest peak of energy loss can lie far higher. Over 8 eV ε₁ often grazes zero, so the plasmon can be many eV wide, and another zero could have counted. Its energy hasn't been tested against measurement."], "values": {"unscreened_plasma_energy_of_free_electrons_eV": 2.92, "lowest_plasmon_eV": 15.89, "interband_onset_eV": null, "reflectance_percent": {"450 nm": 49, "550 nm": 61, "633 nm": 54, "650 nm": 53}, "permittivity_at_633_nm": {"ε1": 0.89, "ε2": 21}, "dip_in_reflectance": {"wavelength_nm": 660, "reflectance_percent": 53}, "interband_ε2": {"0.5 eV": 67, "0.75 eV": 77, "1 eV": 33, "1.25 eV": 29, "1.5 eV": 28, "2 eV": 21, "3 eV": 9.2, "5 eV": 6.7}, "colour_CIELAB": {"L*": 81, "a*": -10, "b*": 8, "C*": 13}, "sunlight_absorbed_by_an_opaque_piece_percent": 41, "daylight_through_a_10_nm_film_percent": 21, "absorption_of_a_small_sphere_in_water_um2_per_um3": {"400 to 700 nm": 20, "700 to 1350 nm": 5.3}, "mean_interband_ε2_from_800_to_2500_nm": 45}, "structure": {"cell": {"a": 8.48}, "sites": [["Ca", "8c", 0.25, 0.25, 0.25], ["Pt", "2a", 0, 0, 0], ["Pt", "12d", 0.25, 0, 0.5], ["Ge", "12e", 0.3232, 0, 0]], "relaxed_in": "r²SCAN", "starting_structure": "a guess, made by putting other elements into another crystal's structure, and relaxing or resizing it with learned potentials"}, "ground_state": {"method": "r²SCAN", "program": "dft", "energy_above_hull_meV_per_atom": 0, "magnetic_order": "none"}, "notes_on_the_results": {"notes": ["The mean ε₁ first rises through zero at 0.40 eV, but with an ε₂ of 81 that is too damped to count as a plasmon. The lowest zero that is sharp, or has little loss, is the plasmon at 15.89 eV.", "Up to 8 eV, the mean ε₂ of the transitions between bands has a local peak of 12 at 3.9 eV. It is already over 1 at 0.3 eV, the lowest energy that is looked at, so no onset is given. A clear window, in which it stays under 1 just above the plasmon, is looked for only where the plasmon lies under 5 eV.", "The absorption of a small sphere of it in water has no strong, clear peak between 0.5 and 5 eV, but rises to 60 μm² per μm³ by 5 eV. The sphere's plasmon needs ε₁ near −3.5 and a small ε₂."]}, "run_times": {"this_property": ["r²SCAN single point with independent-particle optics (17 atoms, 6×6×6 k-mesh, 271 bands, k·p interpolation between the k-points): 2.6 min on 4 vCPUs (Intel Xeon)."]}}